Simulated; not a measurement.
{"formula": "Sr4Al3Si", "space_group": "Pmm2", "property": "plasma frequency and Fermi velocity", "method": {"name": "r²SCAN", "program": "The DFT code and BoltzTraP2 26.3.1", "known_error": "In our tests on 28 metals, its plasma frequencies missed the measured ones by 13% in the median and were mostly too high, most of all in the magnets Fe and FeSn, at 1.7 and 2.6 times the measured."}, "notes": ["BoltzTraP2 interpolated the bands from 384 irreducible k-points. The sums over the Fermi surface are at 300 K, without spin–orbit coupling. The plasma frequency is Drude's, unscreened. All electrons are taken to have one mean free path λ, which isn't calculated. Correlations that make electrons heavier are left out.", "These are the figures of the magnetic order that is given, and can change much with that order."], "caution": "The crystal's structure or ground state is in some doubt; see the notes after the results.", "values": {"plasma_frequency_eV": 2.3, "rms_fermi_velocity_1e5_m_per_s": 3.06, "resistivity_times_mean_free_path_1e-16_ohm_m2": 31.6, "lowest_plasma_frequency_eV": 1.42, "highest_plasma_frequency_eV": 2.74, "resistivity_times_mean_free_path_along_best_axis_1e-16_ohm_m2": 24.6, "resistivity_times_mean_free_path_along_worst_axis_1e-16_ohm_m2": 59.7, "spin_polarisation_of_current_percent": -10}, "structure": {"cell": {"a": 4.411, "b": 4.824, "c": 12.085}, "sites": [["Sr", "1a", 0, 0, 0], ["Sr", "1b", 0, 0.5, 0.4965], ["Sr", "1c", 0.5, 0, 0.2761], ["Sr", "1d", 0.5, 0.5, 0.7891], ["Al", "1a", 0, 0, 0.7007], ["Al", "1b", 0, 0.5, 0.1943], ["Al", "1c", 0.5, 0, 0.5836], ["Si", "1d", 0.5, 0.5, 0.0752]], "relaxed_in": "r²SCAN", "starting_structure": "a calculated one from the Alexandria database"}, "ground_state": {"method": "r²SCAN", "program": "dft", "energy_above_hull_meV_per_atom": 51, "magnetic_order": "ferromagnetic", "kind_of_order_is_decided_in_this_method": false}, "notes_on_the_results": {"notes": ["The plasma frequency is 2.74 eV along b, 2.50 along a and 1.42 along c, with a root mean square of 2.30.", "The resistivity times λ is 24.6 × 10⁻¹⁶ Ω m² along b, 26.7 along a and 59.7 along c, with a harmonic mean of 31.6.", "The mean plasma frequency is 1.54 eV for the majority spin and 1.71 eV for the minority spin, which add in squares. In these sums the two spins have 0.34 and 0.36 states per eV and atom, with root-mean-square velocities of 2.94 and 3.17 × 10⁵ m/s. With one relaxation time, the current's spin polarisation is 10%, in favour of the minority spin.", "The remaining notes are on the crystal's structure and ground state.", "The magnetic order is undecided, since no order with opposed spins was tried. DFT often gives a metal weak moments that the real one lacks, so this one's may not be real."]}, "run_times": {"this_property": ["r²SCAN single point with band energies, 5 runs (8 atoms, 336 k-points, spin-polarised): from 16 s (bands at 64 k-points) to 44 s (bands at 150 k-points) on 16 vCPUs, summing to 2.3 min.", "BoltzTraP2, band interpolation and Boltzmann transport, 3 runs (8 atoms): from 4 s (11 bands, 64 irreducible k-points) to 5 s (12 bands, 384 irreducible k-points) on 4 vCPUs (Intel Xeon), summing to 14 s.", "Together these used 37 vCPU-minutes."]}}